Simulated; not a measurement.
{"formula": "CdO", "space_group": "F-43m", "property": "Seebeck coefficient against doping and temperature", "of": {"carriers": "electrons"}, "method": {"name": "Boltzmann equation at a constant relaxation time, on r²SCAN's bands with spin–orbit coupling", "program": "The DFT code and BoltzTraP2 26.3.1", "known_error": "In our tests on six undoped semimetals at 300 K, it had the wrong sign in four, and missed the measured coefficients by 9 to 177 μV/K. In later tests with the DFT code on ScAs and WSi₂, whose bands overlap by over 1 eV, it had the right signs, and missed their small coefficients by up to 7 μV/K. In our tests on 18 doped crystals with gaps under 1 eV in r²SCAN, it missed 76 measured coefficients by 24 μV/K in the median, and nine in ten by under 100."}, "notes": ["BoltzTraP2 interpolated the bands from 94 k-points that symmetry leaves distinct, and misses further points near the edges by about 2 meV.", "The undoped values hang on the gap, and the coefficient above all on the assumption that electrons and holes have the same relaxation time.", "Each mass is that of one parabolic band with as many electrons and the same conductivity or Seebeck coefficient. Those are of the electrons alone, and count the undoped crystal's own among them.", "While one sign of carrier conducts, the coefficient depends on how the relaxation time changes with energy, and not on its length. The second set of values has scattering in proportion to the density of states, which in doped crystals missed measurements by more, nearly always falling short, and sometimes had the wrong sign.", "Doping only moves the Fermi level in the static crystal's bands, which is crude at 10²¹ per cm³. Phonon drag and polarons are left out, and whether the crystal can be so doped or so heated isn't calculated.", "The remaining notes are on the crystal's structure and ground state.", "The gap of an oxide of Zn, Cd, In or tetravalent Sn in r²SCAN is often half the real one."], "caution": "Some of these results are doubtful; see the notes after them.", "values": {"net_doping_per_cm3": [1e+18, 1e+19, 1e+20, 1e+21], "seebeck_coefficient_microvolt_per_K": {"300 K": [-90, -58, null, null], "600 K": [-81, -92, null, null], "900 K": [-69, -81, null, null]}, "seebeck_coefficient_with_scattering_by_density_of_states_microvolt_per_K": {"300 K": [-8, -6, null, null], "600 K": [-18, -13, null, null], "900 K": [-23, -20, null, null]}, "conductivity_over_relaxation_time_1e18_per_ohm_m_s": {"300 K": [0.57, 2.1, null, null], "600 K": [1.7, 2.4, null, null], "900 K": [3.5, 3.8, null, null]}, "undoped_seebeck_coefficient_microvolt_per_K": {"300 K": -86, "600 K": -78, "900 K": -67}, "undoped_seebeck_coefficient_with_scattering_by_density_of_states_microvolt_per_K": {"300 K": -18, "600 K": -19, "900 K": -23}, "undoped_conductivity_over_relaxation_time_1e18_per_ohm_m_s": {"300 K": 0.45, "600 K": 1.6, "900 K": 3.4}, "undoped_carriers_of_each_sign_per_cm3": {"300 K": 1.1e+18, "600 K": 7e+18, "900 K": 2e+19}, "fermi_level_above_the_conduction_band_bottom_eV": {"300 K": [0.1, 0.23, null, null], "600 K": [0.18, 0.23, null, null], "900 K": [0.26, 0.28, null, null]}, "conductivity_mass_in_electron_masses": {"300 K": [0.077, 0.13, null, null], "600 K": [0.13, 0.15, null, null], "900 K": [0.18, 0.19, null, null]}, "seebeck_mass_in_electron_masses": {"300 K": [0.049, 0.092, null, null], "600 K": [0.089, 0.1, null, null], "900 K": [0.12, 0.13, null, null]}, "highest_power_factor_over_relaxation_time_1e10_W_per_m_K2_s": {"300 K": 0.73, "600 K": 2.6, "900 K": 5.5}, "doping_at_that_power_factor_per_cm3": {"300 K": 1e+19, "600 K": 8e+19, "900 K": 8e+19}, "seebeck_coefficient_at_that_power_factor_microvolt_per_K": {"300 K": -55, "600 K": -54, "900 K": -77}, "gap_of_these_bands_eV": 0.02}, "structure": {"cell": {"a": 5.072}, "sites": [["Cd", "4a", 0, 0, 0], ["O", "4c", 0.25, 0.25, 0.25]], "relaxed_in": "r²SCAN", "starting_structure": "a calculated one from the Open Quantum Materials Database"}, "ground_state": {"method": "r²SCAN", "program": "dft", "energy_above_hull_meV_per_atom": 93, "magnetic_order": "none"}, "notes_on_the_results": {"notes": ["The undoped crystal's own electrons and holes change the coefficient by 10 μV/K or more up to 10¹⁸ per cm³ at 300 K, up to 10¹⁹ at 600 K and up to 10¹⁹ at 900 K, and the second set's often at heavier doping and lower temperature too. Those values hang on the gap, and on giving electrons and holes the same relaxation time. r²SCAN usually makes a gap too narrow. HSE06 gives these bands a gap of 0.97 eV.", "The bands have a gap of 0.02 eV, against a gap of 0.06 eV without spin–orbit coupling. A narrow gap or an overlap can change much with the method, and these results with it.", "Within 0.3 eV of their bottom, the conduction bands have minima at Γ (one valley).", "A null Seebeck coefficient at one doping is where the Fermi level would lie over 0.5 eV beyond the gap, which wasn't calculated.", "The highest power factor is sought among the dopings of 10¹⁷ to 10²¹ per cm³ that give the coefficient the carriers' own sign, and leave the Fermi level within 0.5 eV of the gap. At 600 and 900 K it is still rising at one of those limits. At 300, 600 and 900 K its coefficient is under 100 μV/K in size, so the carriers' own conduction of heat would leave a poor thermoelectric.", "The remaining notes are on the crystal's structure and ground state.", "The crystal lies 93 meV per atom above another structure of this formula, a measured one (COD 9006671) in space group Fm-3m."]}, "run_times": {"this_property": ["r²SCAN+SOC single point with band energies, 4 runs (2 atoms, 12×12×12 k-mesh): from 6 s (bands at 2 k-points) to 8 s (bands at 56 k-points) on 4 vCPUs (AMD EPYC), summing to 27 s.", "BoltzTraP2, band interpolation and Boltzmann transport (2 atoms, 8 bands, 94 irreducible k-points): 34 s on 4 vCPUs (AMD EPYC).", "BoltzTraP2, band interpolation and search for valleys (2 atoms, 8 bands, 94 irreducible k-points): 47 s on 4 vCPUs (AMD EPYC).", "Together these used 7.2 vCPU-minutes."]}}